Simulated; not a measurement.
{"formula": "YSb", "space_group": "Pm-3m", "property": "relaxed structure and formation energy", "method": {"name": "r²SCAN+rVV10", "program": "dft", "known_error": "On compounds with a large volume per atom in our tests, it missed measured formation enthalpies by 0.06 eV per atom and volumes by 1.7% on average. Its competing phases and elements may have used any of our builds. Put on one zero, their energies agreed within 0.13 meV per atom in nine of ten, but about one magnetic run in fifty ended in another state."}, "notes": ["A learned potential took the relaxation's first steps, and DFT finished it. No distortion of lower symmetry was looked for, except any that an order of spins or orbitals brings, so the crystal may be unstable against one.", "The values with spin–orbit coupling rest on a further run, with no atom moved. All the others leave it out.", "The hull is built from a list of measured and predicted phases of these elements, in the same method. Most of those were relaxed by a learned potential and then loosely by DFT, which in a few left the potential's cell as it was.", "In our tests the cohesive energies of 22 transition metals missed by 0.4 eV per atom on average, and a compound carries its elements' errors in proportion.", "The states at the Fermi level are averaged over about 0.1 eV.", "The formation energy is relative to hcp Y (ferromagnetic in r²SCAN+rVV10, unlike the real metal; the moments lower that metal by about 40 meV per Y atom) and rhombohedral Sb."], "caution": "Some of these results are doubtful; see the notes after them.", "values": {"formation_energy_eV_per_atom": -0.967, "energy_above_hull_meV_per_atom": 438, "cohesive_energy_eV_per_atom": 4.54, "band_gap_eV": 0.0, "states_at_fermi_level_per_eV_per_atom": 0.52, "unenhanced_sommerfeld_coefficient_mJ_per_K2_per_mol_of_atoms": 1.23, "density_g_per_cm3": 6.45, "volume_Å3_per_atom": 27.12, "magnetic_order": "none", "formation_energy_with_spin_orbit_eV_per_atom": -0.971, "band_gap_with_spin_orbit_eV": 0.0, "states_at_fermi_level_with_spin_orbit_per_eV_per_atom": 0.47, "dimensions_of_bonding": 3, "is_polar": false, "nearest_neighbours_Å": {"Y–Sb": 3.28}, "neighbours": {"Y": "8 Sb at 3.28 Å and 6 Y at 3.79 Å", "Sb": "8 Y at 3.28 Å [cube]"}, "shortest_distances_of_other_pairs_Å": {"Sb–Sb": 3.79}, "lowest_mixture_of_other_formulas": [{"formula": "Y4Sb3", "space_group": "I-43d", "share_of_atoms": 0.7, "formation_energy_eV_per_atom": -1.206, "structure_is_from": "the Materials Project"}, {"formula": "YSb2", "space_group": "Cmce", "share_of_atoms": 0.3, "formation_energy_eV_per_atom": -0.891, "structure_is_by_analogy": true}], "energy_above_that_mixture_meV_per_atom": 145}, "measured": ["Measured on YSb (Fm-3m): cohesive energy 911 kJ/mol (heats of formation).", "Measured on YSb (Fm-3m): cohesive energy 911 kJ/mol, or 4.72 eV per atom (heats of formation).", "Measured on YSb (cubic, Fm-3m): density 5.97 g/cm³.", "Measured on YSb (NaCl type, Fm-3m): formation enthalpy -1.15 eV/atom.", "Measured on YSb (Fm-3m): formation enthalpy -249.3 kJ/mol, or -1.292 eV/atom (powder, high-temperature direct synthesis calorimetry).", "Measured on YSb (NaCl type, Fm-3m): formation enthalpy -50 kcal/mol.", "Measured on YSb (Fm-3m): volume 29.28 Å³/atom (diffraction)."], "structure": {"cell": {"a": 3.785}, "sites": [["Y", "1a", 0, 0, 0], ["Sb", "1b", 0.5, 0.5, 0.5]], "relaxed_in": "r²SCAN+rVV10", "before_relaxation": {"source": "a calculated one from the Open Quantum Materials Database", "space_group": "Pm-3m", "cell": {"a": 3.802}, "sites": [["Y", "1a", 0, 0, 0], ["Sb", "1b", 0.5, 0.5, 0.5]]}}, "notes_on_the_results": {"notes": ["In a separate calculation of its elastic constants at 0 K, a strain lowered the structure's energy, so it came out mechanically unstable. These values are for it undistorted.", "The crystal lies 438 meV per atom above another structure of this formula, a measured one (COD 1539216) in space group Fm-3m. That structure has a formation energy of −1.405 eV per atom and 29.6 Å³ per atom, and is listed with 2 atoms in its primitive cell. On its own mesh of k-points, that structure's gap is zero in r²SCAN+rVV10.", "No lower state came from starting with parallel or opposed spins. The first, coarse run had moments, which died in the relaxation."]}, "run_times": {"relaxation_and_ground_state": ["r²SCAN+rVV10 single point, 9 runs: from 3 s (2 atoms, 1,024 k-points, light settings) to 11 s (4 atoms, 512 k-points, spin-polarised, light settings) on 4 vCPUs, summing to 53 s.", "r²SCAN+rVV10 relaxation, 3 runs (2 atoms, 4 steps): from 6 s (4,000 k-points) to 12 s (13×13×13 k-mesh, spin-polarised) on 4 vCPUs, summing to 26 s.", "r²SCAN+rVV10 single point with band energies (2 atoms, 864 k-points, bands at 140 k-points): 8 s on 4 vCPUs (Intel Xeon Platinum 8488C).", "r²SCAN+rVV10 single point with density of states (2 atoms, 2,916 k-points): 10 s on 4 vCPUs (AMD EPYC 9R45).", "r²SCAN+rVV10+SOC single point with density of states (2 atoms, 2,916 k-points): 7 s on 4 vCPUs (Intel Xeon 6975P-C).", "Together these used 6.9 vCPU-minutes."]}}